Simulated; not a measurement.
{"material": "amorphous SiO₂/largely crystalline HfO₂ with an oxide layer of Ag", "family": "dipole layers between amorphous silica and largely crystalline hafnia", "design": {"dopant": "Ag", "codopant": null, "share": 50}, "added_cations_1e14_per_cm2": {"Ag": 7.26}, "method": "Learned potentials made this structure. NEP89 quenched the two films, and PET-MAD relaxed them, and then, with every mass set to 25 u, melted the middle of the stack at 5000 K, held it at 3200 K for 4.5 ps, cooled it to 1400 K in 9 ps and then to 100 K, and relaxed it. r²SCAN at 500 eV (PAW, Γ point, dipole correction) then relaxed it for up to 12 steps, towards 0.12 eV/Å. Atoms tagged 0 stayed where the potentials put them, and those tagged 2 moved as one body. The undoped stacks' and crystalline oxides' values were calculated beforehand in the DFT code, with the same PAW files. A threshold shift is the vacuum step of a blank, which is the same stack with a layer of HfO₂, less this stack's.", "check_against_measurements": "This method missed its check: for six elements, differences between mean shifts were 0.32 V off, where 0.25 was allowed and predicting no change gives 0.44. That supports a large change's direction, and not its size. The other quantities are unchecked. No measured shift was compared for Ag.", "limits": "There is no silicon channel, gate metal or fixed charge, and the layer was put at the interface by hand. The potentials have no explicit long-range electrostatics. PET-MAD's energies favour large dipoles more than r²SCAN's do, so it probably exaggerates differences between layers. The slab's free faces can set its gap. The melt's height is fixed by an assumed volume for each oxide, which the added thickness mostly repeats.", "note": "This is one small glass. Its step scatters from glass to glass by 0.6 to 1.2 V, depending on the layer, so only the mean of many is a prediction. A state's shares are as the DFT code divides it among the atoms, and another division would give other shares.", "zero_of_the_shifts": "The blank only adds HfO₂ to HfO₂, which should shift nothing, yet its vacuum step lies 0.26 ± 0.05 V from that of the stack with no layer, for an unknown cause. So the zero of these shifts is unsure by about that much, and those from the blank were mostly more negative than the measured ones.", "threshold_shift_of_all_cells_V": {"mean": -0.943, "standard_error": 0.082, "cells": 121, "mean_from_the_stack_with_no_layer": -0.669}, "r2SCAN": {"vacuum_step_hafnia_less_silica_eV": -1.363, "slab_gap_eV": 1.681, "highest_filled_state_shares": {"O": 0.41, "Si": 0.0, "Hf": 0.04, "Ag": 0.55}, "lowest_empty_state_shares": {"O": 0.33, "Si": 0.02, "Hf": 0.02, "Ag": 0.63}, "threshold_shift_V": -0.462, "largest_force_left_eV_per_angstrom": 0.448, "dopants": {"Ag": {"effective_coordination_number": 2.75, "oxygen_bond_angstrom": 2.24, "share_of_its_oxygens_on_Si": 0.39, "share_of_its_oxygens_on_Hf": 0.72}}, "Si_O_Si_bridges": 45, "oxygens_on_one_Si": 6, "O_O_bonds": 0}, "structure_from_the_learned_potentials": {"cell_angstrom": [10.5, 10.5, 28.0], "elements": "O Si O O O O O O Si Si O O O Si O O O Si O O Si O O O Si Si O Si Si Si Si O O O O O O Si Si O Si O Si O O O O O Si Si O O O Si O O O Si O O Si O Si O O Si Si O O O O O Hf O O O Hf O O O O O O O O O Hf O Hf O O O O O O O Hf O O O O O Hf O Hf O O O Hf O Hf Hf Hf O O O Hf O Hf Hf O O O Hf Hf O Hf O Hf O O Hf O O O Hf O Hf Hf Hf O Hf O O Ag Ag O O Ag Ag Ag Ag O Ag O Ag", "tags": "110000110001111101010001101100011000100010010101110001001001010101101000212111222211222212122122111221111212222212121111211221222122111112122111111111111111", "positions_angstrom": [[7.924, 8.28, 12.02], [0.747, 1.235, 9.192], [7.84, 9.416, 5.58], [8.157, 5.403, 7.369], [1.144, 0.239, 5.827], [3.814, 4.537, 5.567], [6.09, 8.856, 10.334], [6.796, 0.833, 9.593], [5.002, 1.686, 6.102], [2.759, 5.348, 6.53], [5.724, 2.92, 5.356], [3.658, 1.686, 11.645], [4.275, 0.049, 9.561], [3.233, 0.296, 10.823], [7.267, 5.149, 11.618], [5.546, 7.05, 12.143], [7.448, 3.324, 8.878], [8.876, 5.068, 11.317], [1.737, 1.59, 7.949], [1.739, 0.406, 10.179], [8.158, 5.497, 5.742], [0.932, 2.723, 5.629], [3.029, 6.828, 5.948], [9.177, 5.064, 9.726], [9.436, 8.025, 11.556], [9.995, 9.21, 8.632], [9.765, 8.454, 10.034], [0.254, 2.765, 11.685], [6.322, 9.556, 6.146], [4.019, 7.942, 6.564], [8.679, 4.283, 8.42], [5.346, 5.796, 9.879], [9.678, 6.42, 11.824], [1.177, 5.092, 6.429], [6.14, 9.698, 7.764], [0.122, 8.522, 5.584], [1.536, 10.206, 14.064], [4.744, 5.787, 8.426], [5.435, 4.437, 5.811], [9.903, 0.354, 8.682], [5.723, 5.597, 11.447], [5.652, 0.36, 5.486], [0.051, 3.935, 6.206], [4.575, 4.544, 11.977], [9.838, 3.474, 7.601], [5.426, 2.887, 10.296], [8.956, 8.503, 7.62], [0.081, 1.238, 12.284], [0.155, 10.385, 13.17], [6.251, 2.262, 9.04], [4.578, 7.365, 8.001], [5.369, 8.294, 5.732], [9.338, 4.465, 5.253], [6.315, 8.52, 11.93], [8.583, 6.984, 5.342], [2.973, 9.179, 6.473], [0.262, 2.517, 10.054], [1.333, 9.26, 6.43], [5.412, 1.902, 7.647], [1.503, 3.558, 12.272], [9.041, 8.372, 5.998], [3.227, 9.54, 11.818], [1.845, 1.586, 6.329], [5.857, 9.578, 13.001], [5.596, 4.886, 7.373], [4.795, 2.86, 11.806], [5.817, 10.067, 9.303], [3.397, 1.702, 5.919], [10.431, 8.949, 12.439], [3.217, 5.222, 8.113], [0.969, 8.95, 7.987], [6.674, 5.241, 5.112], [6.325, 7.61, 22.462], [3.925, 7.671, 17.142], [10.281, 5.871, 22.835], [6.449, 8.925, 18.04], [0.636, 0.492, 15.818], [2.455, 6.104, 15.131], [2.223, 9.367, 22.882], [5.028, 9.358, 22.831], [2.541, 4.112, 21.058], [10.322, 4.123, 20.872], [3.887, 9.205, 19.253], [9.188, 2.303, 19.221], [2.224, 5.861, 22.876], [7.797, 0.613, 21.071], [6.323, 0.61, 22.458], [7.469, 9.363, 22.888], [2.799, 2.425, 17.218], [10.328, 0.614, 20.875], [9.049, 9.409, 19.26], [10.273, 2.374, 22.826], [2.547, 0.612, 21.067], [5.579, 2.65, 13.214], [5.078, 7.604, 20.873], [7.8, 7.617, 21.077], [5.226, 7.67, 18.737], [9.413, 3.698, 11.974], [9.415, 4.058, 17.269], [5.071, 4.109, 20.865], [2.217, 2.366, 22.877], [6.991, 1.711, 15.705], [2.454, 9.046, 17.882], [1.182, 9.396, 19.385], [2.87, 5.889, 17.045], [10.33, 7.628, 20.882], [1.18, 2.033, 18.634], [7.794, 4.118, 21.065], [3.662, 5.861, 21.348], [7.464, 2.363, 22.877], [8.912, 5.867, 21.361], [1.074, 4.115, 22.455], [5.635, 3.029, 15.223], [5.077, 0.606, 20.87], [1.468, 7.126, 17.913], [5.026, 5.854, 22.827], [10.209, 7.814, 18.646], [4.284, 4.213, 16.841], [8.117, 5.664, 17.468], [0.171, 3.79, 18.822], [5.022, 2.362, 22.824], [7.087, 4.27, 16.226], [2.485, 0.321, 16.954], [1.079, 7.617, 22.465], [1.074, 0.616, 22.46], [9.385, 5.85, 19.161], [3.663, 9.362, 21.354], [7.469, 5.86, 22.886], [8.907, 2.367, 21.352], [3.899, 5.811, 19.137], [10.279, 9.375, 22.846], [3.658, 2.363, 21.347], [3.83, 2.604, 19.05], [6.45, 5.9, 18.52], [1.757, 4.32, 17.715], [8.069, 2.509, 17.21], [6.594, 2.739, 18.488], [6.319, 4.111, 22.453], [10.398, 0.425, 18.824], [8.916, 9.367, 21.366], [2.548, 7.615, 21.07], [5.149, 4.12, 18.756], [9.477, 1.036, 16.995], [4.14, 1.915, 15.705], [4.068, 0.136, 14.03], [2.205, 5.695, 12.33], [1.282, 2.346, 15.793], [0.351, 9.423, 17.127], [1.636, 4.108, 14.509], [3.371, 7.779, 10.602], [2.148, 8.02, 14.238], [6.173, 0.474, 18.793], [9.626, 0.116, 14.405], [8.052, 9.576, 16.746], [8.963, 7.342, 17.048], [7.38, 0.056, 14.171]]}, "structure_after_r2SCAN": {"cell_angstrom": [10.5, 10.5, 28.0], "elements": "O Si O O O O O O Si Si O O O Si O O O Si O O Si O O O Si Si O Si Si Si Si O O O O O O Si Si O Si O Si O O O O O Si Si O O O Si O O O Si O O Si O Si O O Si Si O O O O O Hf O O O Hf O O O O O O O O O Hf O Hf O O O O O O O Hf O O O O O Hf O Hf O O O Hf O Hf Hf Hf O O O Hf O Hf Hf O O O Hf Hf O Hf O Hf O O Hf O O O Hf O Hf Hf Hf O Hf O O Ag Ag O O Ag Ag Ag Ag O Ag O Ag", "tags": "110000110001111101010001101100011000100010010101110001001001010101101000212111222211222212122122111221111212222212121111211221222122111112122111111111111111", "positions_angstrom": [[7.922, 8.224, 12.005], [0.755, 1.202, 9.183], [7.84, 9.416, 5.58], [8.157, 5.403, 7.369], [1.144, 0.239, 5.827], [3.814, 4.537, 5.567], [6.175, 8.765, 10.243], [6.791, 0.805, 9.595], [5.002, 1.686, 6.102], [2.759, 5.348, 6.53], [5.724, 2.92, 5.356], [3.465, 1.83, 11.386], [4.29, -0.035, 9.638], [3.17, 0.31, 10.794], [7.26, 5.054, 11.625], [5.56, 6.987, 12.089], [7.448, 3.324, 8.878], [8.873, 4.991, 11.323], [1.737, 1.59, 7.949], [1.709, 0.269, 10.093], [8.158, 5.497, 5.742], [0.932, 2.723, 5.629], [3.029, 6.828, 5.948], [9.182, 5.032, 9.735], [9.417, 7.945, 11.51], [9.995, 9.21, 8.632], [9.728, 8.398, 9.995], [0.271, 2.712, 11.694], [6.322, 9.556, 6.146], [4.019, 7.942, 6.564], [8.679, 4.283, 8.42], [5.451, 5.718, 9.819], [9.638, 6.355, 11.824], [1.177, 5.092, 6.429], [6.14, 9.698, 7.764], [0.122, 8.522, 5.584], [1.314, 9.958, 14.19], [4.744, 5.787, 8.426], [5.435, 4.437, 5.811], [9.903, 0.354, 8.682], [5.744, 5.544, 11.381], [5.652, 0.36, 5.486], [0.051, 3.935, 6.206], [4.522, 4.544, 11.88], [9.838, 3.474, 7.601], [5.475, 2.859, 10.318], [8.956, 8.503, 7.62], [0.171, 1.179, 12.316], [0.081, 10.282, 13.135], [6.27, 2.239, 9.036], [4.578, 7.365, 8.001], [5.369, 8.294, 5.732], [9.338, 4.465, 5.253], [6.331, 8.456, 11.834], [8.583, 6.984, 5.342], [2.973, 9.179, 6.473], [0.311, 2.47, 10.078], [1.333, 9.26, 6.43], [5.412, 1.902, 7.647], [1.445, 3.601, 12.291], [9.041, 8.372, 5.998], [3.099, 9.808, 12.004], [1.845, 1.586, 6.329], [5.729, 9.491, 12.848], [5.596, 4.886, 7.373], [4.672, 2.847, 11.723], [5.822, 10.024, 9.307], [3.397, 1.702, 5.919], [10.424, 8.879, 12.355], [3.217, 5.222, 8.113], [0.969, 8.95, 7.987], [6.674, 5.241, 5.112], [5.905, 7.249, 22.441], [3.536, 7.323, 17.125], [9.861, 5.51, 22.814], [6.068, 8.521, 18.031], [0.228, 0.178, 15.845], [2.008, 5.829, 15.129], [1.803, 9.006, 22.862], [4.608, 8.998, 22.811], [2.122, 3.751, 21.038], [9.902, 3.762, 20.851], [3.482, 8.846, 19.241], [8.768, 1.946, 19.186], [1.804, 5.5, 22.856], [7.378, 0.252, 21.05], [5.904, 0.249, 22.438], [7.05, 9.002, 22.868], [2.407, 2.092, 17.27], [9.909, 0.253, 20.854], [8.639, 9.055, 19.223], [9.854, 2.013, 22.805], [2.128, 0.251, 21.046], [5.251, 2.593, 13.211], [4.659, 7.243, 20.853], [7.38, 7.256, 21.057], [4.817, 7.313, 18.733], [9.383, 3.593, 11.951], [9.005, 3.716, 17.249], [4.651, 3.748, 20.845], [1.798, 2.005, 22.856], [6.575, 1.435, 15.675], [2.064, 8.714, 17.868], [0.768, 9.034, 19.361], [2.463, 5.554, 17.075], [9.91, 7.267, 20.862], [0.764, 1.684, 18.656], [7.374, 3.757, 21.045], [3.242, 5.5, 21.328], [7.045, 2.002, 22.856], [8.492, 5.506, 21.341], [0.654, 3.754, 22.434], [5.247, 2.788, 15.252], [4.657, 0.245, 20.85], [1.059, 6.798, 17.868], [4.607, 5.494, 22.806], [9.806, 7.467, 18.636], [3.889, 3.913, 16.843], [7.72, 5.342, 17.472], [-0.248, 3.432, 18.812], [4.603, 2.001, 22.804], [6.668, 3.974, 16.247], [2.092, 0.015, 16.991], [0.66, 7.256, 22.444], [0.655, 0.255, 22.439], [8.974, 5.503, 19.143], [3.244, 9.002, 21.333], [7.05, 5.499, 22.866], [8.488, 2.006, 21.331], [3.469, 5.466, 19.101], [9.86, 9.014, 22.825], [3.238, 2.002, 21.327], [3.43, 2.273, 19.05], [6.051, 5.542, 18.538], [1.352, 3.991, 17.746], [7.666, 2.176, 17.208], [6.165, 2.374, 18.469], [5.9, 3.75, 22.433], [9.979, 0.074, 18.822], [8.496, 9.006, 21.345], [2.128, 7.254, 21.05], [4.762, 3.792, 18.753], [9.039, 0.676, 16.966], [3.744, 1.654, 15.716], [3.827, 0.154, 14.05], [2.821, 5.225, 13.21], [0.822, 2.046, 15.937], [-0.035, 9.08, 17.096], [1.054, 3.412, 14.371], [3.332, 7.786, 12.358], [1.655, 7.819, 14.629], [5.805, 0.103, 18.749], [9.422, 0.003, 14.256], [7.59, 9.265, 16.677], [8.567, 7.0, 17.02], [7.186, -0.076, 14.106]]}, "run_times": ["melt and quench of 2 cells with the learned potential PET-MAD, 64 runs (156 atoms): 2,082 to 5,046 s each on 4 vCPUs (AMD EPYC, Intel Xeon).", "r²SCAN relaxation, 124 runs (156 atoms): 103 to 966 s each on 16 vCPUs (AMD EPYC, Intel Xeon).", "HSE06 single point, 4 runs (156 atoms): 426 to 676 s each on 16 vCPUs (AMD EPYC, Intel Xeon)."]}